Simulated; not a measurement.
{"formula": "Na2Sc2VO6", "space_group": "C2/m", "property": "effective masses", "method": {"name": "r²SCAN+U without spin–orbit coupling or phonons, as the bare bands' conductivity masses, averaged over each edge's carriers at 300 K", "program": "The DFT code and BoltzTraP2 26.3.1"}, "notes": ["A carrier's mass is the harmonic mean over directions.", "The distance to the next band is the least at one k-point, among the states within 0.1 eV of the edge.", "A density-of-states mass is that of one band with both spins which would hold as many carriers.", "The moments are held in their order, which a real crystal may have lost at 300 K. Another order, even of nearly the same energy, can halve or double a heavy mass.", "These masses can depend strongly on the U, and with the same U two codes differed by a quarter in one of our tests. Real carriers in such a crystal may hop as small polarons, which are left out.", "Coordinates of k are in the reciprocal axes of the conventional cell.", "The remaining notes are on the crystal's structure and ground state.", "r²SCAN+U can choose the wrong magnetic order, or give one to a crystal that really has none.", "A U can give moments to a compound with one d electron that really has none, as it does the metal SrVO₃, and VO₂, whose ions really pair."], "caution": "Some of these results are doubtful; see the notes after them.", "structure": {"cell": {"a": 5.324, "b": 9.231, "c": 5.712, "beta": 106.64}, "sites": [["Na", "4g", 0, 0.1653, 0], ["Sc", "4h", 0, 0.3324, 0.5], ["V", "2c", 0, 0, 0.5], ["O", "4i", 0.239, 0, 0.3149], ["O", "8j", 0.217, 0.1629, 0.6937]], "relaxed_in": "r²SCAN+U (U = 1 eV on V)", "starting_structure": "a calculated one from the Alexandria database"}, "values": {"electron_mass_mₑ": 15, "electron_masses_by_direction_mₑ": {"at 9° from c": 11, "at 9° from the normal to the bc plane": 16, "along b": 22}, "electron_density_of_states_mass_mₑ": 10, "effective_density_of_conduction_states_at_300_K_per_cm3": 7.9e+20, "conduction_bottom_at": "zone-boundary point k = (0.5, 0.5, −0.5)", "distance_to_the_next_conduction_band_of_its_spin_eV": 0.0, "distance_to_the_conduction_bottom_of_the_other_spin_eV": 0.69, "hole_mass_mₑ": 10, "hole_masses_by_direction_mₑ": {"at 7° from [101]": 5.6, "along b": 12, "at 3° from [10−1]": 26}, "hole_density_of_states_mass_mₑ": 9.2, "effective_density_of_valence_states_at_300_K_per_cm3": 7e+20, "valence_top_at": "near k = (0.23, 1, 0.33)", "distance_to_the_next_valence_band_of_its_spin_eV": 1.4, "distance_to_the_valence_top_of_the_other_spin_eV": 1.42}, "ground_state": {"method": "r²SCAN+U", "program": "dft", "energy_above_hull_meV_per_atom": 81, "magnetic_order": "ferromagnetic", "kind_of_order_is_decided_in_this_method": false}, "notes_on_the_results": {"notes": ["The gap of these bands, 1.42 eV, is well under HSE06's, 3.07, but HSE06 can overstate the gaps of such compounds, so either may be the nearer.", "The remaining notes are on the crystal's structure and ground state.", "The magnetic order is undecided, since the lowest states are too close to rank with confidence.", "The gap depends on the order: in r²SCAN+U and on the same k-points, another state, with opposed spins and no net moment, has a gap that is 0.08 eV wider."], "on_the_method": {"known_error": "We have no test on magnets or on bands as narrow as its electrons' and holes', whose masses depend strongly on the functional and the U, and whose real carriers often hop as small polarons."}}, "run_times": {"this_property": ["r²SCAN+U single point with band energies, 5 runs (11 atoms, 294 k-points, spin-polarised): from 11 s (bands at 1 k-point) to 31 s (bands at 320 k-points) on 16 vCPUs (Intel Xeon), summing to 1.8 min.", "BoltzTraP2, band interpolation and Boltzmann transport (11 atoms, 3 bands, 388 irreducible k-points): 5 s on 4 vCPUs (AMD EPYC).", "Together these used 29 vCPU-minutes."]}}